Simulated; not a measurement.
{"formula": "NiTeO2", "space_group": "R-3m", "property": "relaxed structure and formation energy", "method": {"name": "r²SCAN+U (U = 2.4 eV on Ni)", "program": "dft", "known_error": "On oxides and halides with a U in our tests, it missed measured formation enthalpies by 0.03 eV per atom and volumes by 1% on average. Its competing phases and elements may have used any of our builds. Put on one zero, their energies agreed within 0.13 meV per atom in nine of ten, but about one magnetic run in fifty ended in another state."}, "notes": ["A learned potential took the relaxation's first steps, and DFT finished it. No distortion of lower symmetry was looked for, except any that an order of spins or orbitals brings, so the crystal may be unstable against one.", "The values with spin–orbit coupling rest on a further run, with no atom moved and the spins started along c. All the others leave it out.", "The hull is built from a list of measured and predicted phases of these elements, in the same method. Most of those were relaxed by a learned potential and then loosely by DFT, which in a few left the potential's cell as it was.", "The energies of the metals with a U, and of O₂, F₂ and Cl₂, each have a shift that is fitted to measured formation enthalpies.", "The states at the Fermi level are averaged over about 0.1 eV.", "The formation energy is relative to Ni's fitted energy, trigonal Te and O₂'s fitted energy.", "Our list of phases has no other structure of this formula, so none was compared.", "r²SCAN+U can choose the wrong magnetic order, or give one to a crystal that really has none."], "caution": "Some of these results are doubtful; see the notes after them.", "values": {"formation_energy_eV_per_atom": -0.873, "energy_above_hull_meV_per_atom": 202, "band_gap_eV": 0.0, "states_at_fermi_level_per_eV_per_atom": 0.17, "unenhanced_sommerfeld_coefficient_mJ_per_K2_per_mol_of_atoms": 0.4, "density_g_per_cm3": 6.8, "volume_Å3_per_atom": 13.34, "magnetic_order": "antiferromagnetic", "kind_of_order_is_decided_in_this_method": false, "net_moment_μB_per_formula_unit": 0.0, "formation_energy_with_spin_orbit_eV_per_atom": -0.864, "band_gap_with_spin_orbit_eV": 0.0, "states_at_fermi_level_with_spin_orbit_per_eV_per_atom": 0.17, "dimensions_of_bonding": 3, "is_polar": false, "nearest_neighbours_Å": {"Te–O": 2.06, "Ni–O": 2.1}, "neighbours": {"Ni": "6 O at 2.10 Å [NiO₆ octahedron, angles 82 to 98°]", "Te": "2 O at 2.06 Å (180° apart) and 6 Te at 3.16 Å", "O": "1 Te at 2.06 Å and 3 Ni at 2.10 Å"}, "shortest_distances_of_other_pairs_Å": {"Ni–Ni": 3.16}, "lowest_mixture_of_other_formulas": [{"formula": "Ni2Te3O8", "space_group": "C2/c", "share_of_atoms": 0.542, "formation_energy_eV_per_atom": -1.225, "structure_is_from": "the Materials Project"}, {"formula": "NiO", "space_group": "Fm-3m", "share_of_atoms": 0.333, "formation_energy_eV_per_atom": -1.234, "structure_is_from": "the Materials Project"}, {"formula": "Te", "share_of_atoms": 0.125}], "energy_above_that_mixture_meV_per_atom": 202}, "structure": {"cell": {"a": 3.156, "c": 18.549}, "sites": [["Ni", "3a", 0, 0, 0], ["Te", "3b", 0, 0, 0.5], ["O", "6c", 0, 0, 0.3892]], "relaxed_in": "r²SCAN+U (U = 2.4 eV on Ni)", "before_relaxation": {"source": "a calculated one from the Alexandria database", "space_group": "R-3m", "cell": {"a": 3.147, "c": 18.635}, "sites": [["Ni", "3a", 0, 0, 0], ["Te", "3b", 0, 0, 0.5], ["O", "6c", 0, 0, 0.3894]]}}, "notes_on_the_results": {"notes": ["Through its 6 O, Ni shares edges with 6 Ni. That count leaves out Te.", "The magnetic order is undecided, since the lowest states are too close to rank with confidence.", "Occupations of the d shells' natural orbitals, out of 1 for each spin, with U = 2.4 eV on Ni: Ni, majority 1.00 × 3, 0.99 × 2 and minority 1.00 × 2, 0.99, 0.14 × 2.", "The electrons with a U may settle in several states, and this is the lowest that a search found in this cell.", "The crystal comes out as a metal with its U, which suits insulators: a U favours moments, and an order of charges or orbitals that would open a gap can be missed."]}, "run_times": {"relaxation_and_ground_state": ["The learned potential PET-OMat, first guess at the structure, which DFT may not use (4 atoms): 15 s on 4 vCPUs (AMD EPYC).", "r²SCAN+U single point, 10 runs: from 5 s (8 atoms, 64 k-points, spin-polarised, light settings) to 26 s (4 atoms, 1,600 k-points, spin-polarised, light settings) on 4 vCPUs (Intel Xeon), summing to 2.0 min.", "r²SCAN+U single point, 6 runs (spin-polarised): from 5 s (8 atoms, 392 k-points, light settings) to 14 s (16 atoms, 400 k-points, light settings) on 16 vCPUs, summing to 58 s.", "r²SCAN+U search for the lowest filling of the orbitals, 2 runs (spin-polarised, light settings): 6 s (4 atoms, 49 k-points) and 7 s (8 atoms, 25 k-points) on 4 vCPUs (Intel Xeon).", "r²SCAN+U relaxation (4 atoms, 722 k-points, spin-polarised, 5 steps): 25 s on 4 vCPUs (Intel Xeon).", "r²SCAN+U relaxation (4 atoms, 4,624 k-points, spin-polarised, 5 steps): 15 s on 16 vCPUs (AMD EPYC).", "r²SCAN+U single point with band energies (8 atoms, 2,312 k-points, bands at 228 k-points, spin-polarised): 13 s on 16 vCPUs (AMD EPYC).", "r²SCAN+U single point with density of states (8 atoms, 196 k-points, 1,568-point k-mesh for the density of states, spin-polarised): 6 s on 16 vCPUs (AMD EPYC).", "r²SCAN+U+SOC single point with density of states (8 atoms, 196 k-points, 1,568-point k-mesh for the density of states): 16 s on 16 vCPUs (AMD EPYC).", "Together these used 41 vCPU-minutes."]}}